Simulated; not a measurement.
{"formula": "Hf5MnRh4", "space_group": "P4/mmm", "property": "relaxed structure and formation energy", "method": {"name": "r²SCAN", "program": "dft", "known_error": "On alloys and other crystals with few anions or none in our tests, it missed measured formation enthalpies by 0.05 eV per atom and volumes by 1.5% on average. Its competing phases and elements may have used any of our builds. Put on one zero, their energies agreed within 0.13 meV per atom in nine of ten, but about one magnetic run in fifty ended in another state."}, "notes": ["A learned potential took the relaxation's first steps, and DFT finished it. No distortion of lower symmetry was looked for, except any that an order of spins or orbitals brings, so the crystal may be unstable against one.", "The values with spin–orbit coupling rest on a further run, with no atom moved. All the others leave it out.", "The hull is built from a list of measured and predicted phases of these elements, in the same method. Most of those were relaxed by a learned potential and then loosely by DFT, which in a few left the potential's cell as it was.", "In our tests the cohesive energies of 22 transition metals missed by 0.4 eV per atom on average, and a compound carries its elements' errors in proportion.", "The states at the Fermi level are averaged over about 0.1 eV.", "A label such as Hf1 counts that element's sites, in the structure's order.", "The formation energy is relative to hcp Hf, antiferromagnetic δ-Mn (lower in r²SCAN than its usual form) and fcc Rh.", "Our list of phases has no other structure of this formula, so none was compared."], "values": {"formation_energy_eV_per_atom": -0.738, "energy_above_hull_meV_per_atom": 49, "cohesive_energy_eV_per_atom": 6.42, "band_gap_eV": 0.0, "states_at_fermi_level_per_eV_per_atom": 0.59, "unenhanced_sommerfeld_coefficient_mJ_per_K2_per_mol_of_atoms": 1.39, "density_g_per_cm3": 13.37, "volume_Å3_per_atom": 16.88, "magnetic_order": "none", "formation_energy_with_spin_orbit_eV_per_atom": -0.745, "band_gap_with_spin_orbit_eV": 0.0, "states_at_fermi_level_with_spin_orbit_per_eV_per_atom": 0.58, "dimensions_of_bonding": 3, "is_polar": false, "nearest_neighbours_Å": {"Hf–Mn": 2.76, "Hf–Rh": 2.78}, "neighbours": {"Hf1": "8 Rh at 2.80 Å and 6 Hf (2 at 3.18 and 4 at 3.27 Å)", "Hf2": "8 Rh (4 at 2.78 and 4 at 2.81 Å) and 6 Hf (1 at 3.18, 1 at 3.21 and 4 at 3.27 Å)", "Hf3": "4 Mn at 2.76 Å, 4 Rh at 2.86 Å and 6 Hf (1 at 3.00, 1 at 3.21 and 4 at 3.27 Å)", "Mn": "8 Hf at 2.76 Å and 2 Rh at 3.18 Å", "Rh1": "8 Hf (4 at 2.80 and 4 at 2.81 Å) and 6 Rh (1 at 3.13, 1 at 3.16 and 4 at 3.27 Å)", "Rh2": "8 Hf (4 at 2.78 and 4 at 2.86 Å), 5 Rh (1 at 3.13 and 4 at 3.27 Å) and 1 Mn at 3.18 Å"}, "shortest_distances_of_other_pairs_Å": {"Mn–Mn": 3.27}, "lowest_mixture_of_other_formulas": [{"formula": "HfRh", "space_group": "Cmcm", "share_of_atoms": 0.7, "formation_energy_eV_per_atom": -0.946, "structure_is_by_analogy": true}, {"formula": "HfMn2", "space_group": "P6_3/mmc", "share_of_atoms": 0.15, "formation_energy_eV_per_atom": -0.192, "structure_is_from": "the Materials Project"}, {"formula": "Hf2Rh", "space_group": "I4/mmm", "share_of_atoms": 0.15, "formation_energy_eV_per_atom": -0.641, "structure_is_by_analogy": true}], "energy_above_that_mixture_meV_per_atom": 49}, "structure": {"cell": {"a": 3.271, "c": 15.781}, "sites": [["Hf", "1a", 0, 0, 0], ["Hf", "2g", 0, 0, 0.2015], ["Hf", "2g", 0, 0, 0.4048], ["Mn", "1d", 0.5, 0.5, 0.5], ["Rh", "2h", 0.5, 0.5, 0.1002], ["Rh", "2h", 0.5, 0.5, 0.2987]], "relaxed_in": "r²SCAN", "before_relaxation": {"source": "a calculated one from the Alexandria database", "space_group": "P4/mmm", "cell": {"a": 3.257, "c": 16.119}, "sites": [["Hf", "1a", 0, 0, 0], ["Hf", "2g", 0, 0, 0.2026], ["Hf", "2g", 0, 0, 0.406], ["Mn", "1d", 0.5, 0.5, 0.5], ["Rh", "2h", 0.5, 0.5, 0.1019], ["Rh", "2h", 0.5, 0.5, 0.3009]]}}, "notes_on_the_results": {"notes": ["This is the lowest state found from 11 collinear starts. With the two compared states relaxed and with the full k-points, this state lies 111 meV per Mn below parallel spins."]}, "run_times": {"relaxation_and_ground_state": ["The learned potential PET-OMat, first guess at the structure, which DFT may not use (10 atoms): 9 s on 4 vCPUs (AMD EPYC).", "r²SCAN single point, 13 runs (10 atoms): from 12 s (50 k-points, spin-polarised) to 75 s (288 k-points, spin-polarised, light settings) on 4 vCPUs, summing to 7.3 min.", "r²SCAN single point, 12 runs (spin-polarised, light settings): from 13 s (20 atoms, 128 k-points) to 94 s (40 atoms, 72 k-points) on 16 vCPUs (AMD EPYC), summing to 6.2 min.", "r²SCAN relaxation, 2 runs (10 atoms, 256 k-points): 11 s (5 steps) and 36 s (spin-polarised, 6 steps) on 16 vCPUs (AMD EPYC).", "r²SCAN single point (10 atoms, 256 k-points, spin-polarised, light settings): 68 s on 4 vCPUs (AMD EPYC).", "r²SCAN single point with band energies (10 atoms, 288 k-points, bands at 141 k-points): 13 s on 16 vCPUs (AMD EPYC).", "r²SCAN single point with density of states (10 atoms, 162 k-points, 1,296-point k-mesh for the density of states): 33 s on 4 vCPUs (Intel Xeon).", "r²SCAN+SOC single point with density of states (10 atoms, 162 k-points, 1,296-point k-mesh for the density of states): 42 s on 16 vCPUs (AMD EPYC).", "Together these used 2.7 vCPU-hours."]}}